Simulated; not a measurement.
{"material": "amorphous SiO₂/largely crystalline HfO₂ with an oxide layer of 50% Ca and 50% Sc", "family": "dipole layers between amorphous silica and largely crystalline hafnia", "design": {"dopant": "Sc", "codopant": "Ca", "share": 50}, "added_cations_1e14_per_cm2": {"Ca": 3.63, "Sc": 3.63}, "method": "Learned potentials made this structure. NEP89 quenched the two films, and PET-MAD relaxed them, and then, with every mass set to 25 u, melted the middle of the stack at 5000 K, held it at 3200 K for 4.5 ps, cooled it to 1400 K in 9 ps and then to 100 K, and relaxed it. r²SCAN at 500 eV (PAW, Γ point, dipole correction) then relaxed it for up to 12 steps, towards 0.12 eV/Å. Atoms tagged 0 stayed where the potentials put them, and those tagged 2 moved as one body. The undoped stacks' and crystalline oxides' values were calculated beforehand in the DFT code, with the same PAW files. A threshold shift is the vacuum step of a blank, which is the same stack with a layer of HfO₂, less this stack's.", "check_against_measurements": "This method missed its check: for six elements, differences between mean shifts were 0.32 V off, where 0.25 was allowed and predicting no change gives 0.44. That supports a large change's direction, and not its size. The other quantities are unchecked. No measured shift was compared for Ca. Measured with Sc alone, in other stacks: −0.05 V for a whole film of its oxide, with fixed charge taken out (Adachi et al., ECS Transactions 11(4), 157, 2007).", "limits": "There is no silicon channel, gate metal or fixed charge, and the layer was put at the interface by hand. The potentials have no explicit long-range electrostatics. PET-MAD's energies favour large dipoles more than r²SCAN's do, so it probably exaggerates differences between layers. The slab's free faces can set its gap. The melt's height is fixed by an assumed volume for each oxide, which the added thickness mostly repeats.", "note": "This is one small glass. Its step scatters from glass to glass by 0.6 to 1.2 V, depending on the layer, so only the mean of many is a prediction. A state's shares are as the DFT code divides it among the atoms, and another division would give other shares.", "zero_of_the_shifts": "The blank only adds HfO₂ to HfO₂, which should shift nothing, yet its vacuum step lies 0.26 ± 0.05 V from that of the stack with no layer, for an unknown cause. So the zero of these shifts is unsure by about that much, and those from the blank were mostly more negative than the measured ones.", "threshold_shift_of_all_cells_V": {"mean": -0.496, "standard_error": 0.076, "cells": 128, "mean_from_the_stack_with_no_layer": -0.231}, "r2SCAN": {"vacuum_step_hafnia_less_silica_eV": -1.212, "slab_gap_eV": 4.411, "highest_filled_state_shares": {"O": 0.96, "Si": 0.0, "Hf": 0.03, "Sc": 0.01, "Ca": 0.0}, "lowest_empty_state_shares": {"O": 0.39, "Si": 0.0, "Hf": 0.6, "Sc": 0.01, "Ca": 0.0}, "threshold_shift_V": 0.185, "largest_force_left_eV_per_angstrom": 0.11, "dopants": {"Ca": {"effective_coordination_number": 4.13, "oxygen_bond_angstrom": 2.308, "share_of_its_oxygens_on_Si": 0.73, "share_of_its_oxygens_on_Hf": 0.4}, "Sc": {"effective_coordination_number": 4.96, "oxygen_bond_angstrom": 2.081, "share_of_its_oxygens_on_Si": 0.33, "share_of_its_oxygens_on_Hf": 0.72}}, "Si_O_Si_bridges": 41, "oxygens_on_one_Si": 14, "O_O_bonds": 0}, "structure_from_the_learned_potentials": {"cell_angstrom": [10.5, 10.5, 29.0], "elements": "O Si O Si O O O O O O Si O Si O O O O Si O Si O O O Si O O Si O O O O Si Si Si O O Si O Si O O O O O O O Si Si Si O Si O Si Si O Si O O O O Si O Si Si O O O O O O Si O O Hf O O O O O O O Hf O O Hf O O Hf Hf Hf Hf O O O O O Hf O O O O O Hf O Hf Hf Hf O Hf O Hf Hf O O O Hf O Hf Hf O O O O Hf O O O O O O Hf O O Hf O O Hf O O Hf Hf O O O O O Sc O Ca O O O Ca Sc Sc Ca Sc O O O O Ca", "tags": "100011000101101101011011100110011111000111001110001001111000010000000100112112122211122211122211212112212121122112112112212212222112221121122211111111111111111111", "positions_angstrom": [[0.108, 6.007, 10.546], [8.499, 0.38, 6.664], [6.005, 5.307, 8.256], [9.253, 5.872, 7.199], [3.431, 1.786, 14.812], [8.474, 4.349, 12.396], [2.183, 1.842, 8.445], [8.112, 10.235, 8.107], [0.698, 2.908, 6.524], [5.91, 9.209, 9.728], [9.8, 2.844, 7.371], [8.014, 6.448, 10.835], [0.974, 1.72, 9.57], [5.594, 0.103, 7.637], [1.317, 2.662, 10.821], [8.924, 0.344, 11.617], [1.512, 9.627, 8.113], [5.14, 9.703, 11.12], [10.091, 1.973, 8.708], [9.463, 6.962, 10.078], [4.533, 3.971, 10.221], [7.318, 10.379, 5.652], [6.899, 1.0, 10.013], [4.46, 4.779, 11.648], [4.069, 0.336, 11.15], [7.854, 5.862, 6.366], [1.434, 7.113, 6.35], [1.711, 8.918, 15.007], [2.693, 8.26, 10.097], [1.994, 0.681, 6.084], [9.397, 4.352, 7.737], [0.986, 8.621, 13.574], [10.218, 9.962, 11.223], [7.482, 4.922, 11.281], [7.487, 7.722, 14.525], [5.988, 5.374, 11.93], [5.011, 2.874, 6.449], [5.503, 6.865, 6.149], [4.252, 7.87, 6.156], [4.586, 8.286, 11.83], [0.644, 9.902, 12.612], [0.696, 0.243, 10.223], [9.069, 6.907, 8.462], [4.816, 9.271, 5.441], [9.682, 8.527, 10.629], [3.44, 6.007, 11.391], [6.022, 4.758, 16.415], [2.5, 8.381, 8.505], [2.096, 2.129, 6.84], [8.59, 2.023, 6.641], [3.125, 7.577, 11.496], [5.71, 4.23, 5.868], [5.738, 3.947, 9.132], [9.028, 7.43, 15.053], [7.085, 2.02, 12.569], [7.368, 0.815, 11.592], [7.112, 3.93, 10.05], [1.685, 7.072, 7.969], [0.053, 6.23, 6.231], [9.991, 10.393, 6.358], [1.025, 9.971, 6.583], [3.887, 3.88, 12.852], [6.66, 10.376, 8.819], [6.28, 5.552, 6.655], [3.852, 8.416, 7.623], [5.303, 1.534, 5.567], [3.381, 3.003, 6.415], [5.571, 2.79, 7.993], [1.128, 8.597, 5.755], [4.587, 3.956, 16.276], [5.718, 0.02, 6.014], [2.946, 6.941, 5.664], [3.5, 3.107, 19.089], [8.012, 2.098, 17.025], [6.457, 9.171, 21.74], [9.315, 0.516, 17.539], [1.183, 3.566, 13.903], [6.455, 3.924, 21.741], [9.415, 5.899, 15.208], [8.208, 3.598, 23.552], [8.207, 8.849, 23.553], [4.705, 5.038, 22.034], [2.793, 5.983, 17.842], [2.012, 5.657, 15.291], [9.949, 1.184, 19.462], [9.956, 9.172, 21.736], [1.214, 1.156, 23.499], [8.206, 10.287, 22.026], [1.983, 4.094, 18.258], [2.808, 1.31, 19.453], [9.921, 5.983, 19.315], [9.959, 1.197, 21.545], [4.708, 1.156, 23.499], [2.953, 3.925, 21.742], [4.426, 7.398, 15.279], [8.517, 10.21, 19.888], [4.707, 10.286, 22.027], [3.35, 0.681, 17.595], [1.204, 3.596, 23.559], [10.028, 7.98, 13.861], [7.027, 3.989, 17.501], [6.456, 6.448, 21.55], [2.956, 7.702, 23.131], [8.463, 2.524, 19.123], [2.956, 2.449, 23.126], [2.701, 7.333, 16.075], [9.956, 2.451, 23.127], [8.012, 4.989, 19.918], [8.54, 9.052, 18.242], [1.202, 8.849, 23.553], [1.206, 5.036, 22.034], [6.337, 6.627, 19.306], [8.352, 7.317, 19.196], [2.959, 1.202, 21.539], [2.028, 7.736, 12.669], [2.513, 7.147, 19.402], [4.702, 3.596, 23.555], [2.962, 3.814, 14.805], [4.616, 9.508, 18.246], [9.959, 3.921, 21.74], [8.199, 1.159, 23.497], [1.178, 0.038, 19.911], [1.212, 6.408, 23.503], [1.205, 10.288, 22.026], [9.053, 8.286, 16.444], [2.961, 6.452, 21.547], [2.955, 9.176, 21.744], [9.956, 6.448, 21.549], [8.208, 6.408, 23.505], [4.619, 7.714, 19.489], [6.581, 3.305, 19.424], [6.454, 1.198, 21.541], [4.707, 8.845, 23.553], [6.457, 7.7, 23.131], [6.584, 8.707, 18.055], [10.494, 4.901, 17.732], [9.956, 7.704, 23.129], [1.336, 5.271, 19.944], [5.321, 4.94, 19.731], [6.454, 2.45, 23.124], [8.208, 5.038, 22.032], [4.706, 6.405, 23.509], [4.443, 0.045, 19.911], [6.133, 1.741, 18.109], [2.897, 8.518, 17.798], [6.484, 9.962, 12.084], [6.112, 8.066, 15.976], [6.662, 4.726, 14.943], [2.891, 1.769, 12.258], [0.58, 7.616, 19.077], [1.002, 2.394, 18.963], [1.775, 3.212, 16.456], [0.317, 4.348, 11.926], [7.641, 3.233, 14.089], [0.104, 4.427, 15.66], [6.79, 7.641, 12.444], [4.957, 1.491, 16.288], [9.126, 2.989, 15.581], [6.051, 6.254, 17.177], [6.766, 1.844, 15.485], [5.254, 9.92, 16.311], [1.755, 0.858, 16.01]]}, "structure_after_r2SCAN": {"cell_angstrom": [10.5, 10.5, 29.0], "elements": "O Si O Si O O O O O O Si O Si O O O O Si O Si O O O Si O O Si O O O O Si Si Si O O Si O Si O O O O O O O Si Si Si O Si O Si Si O Si O O O O Si O Si Si O O O O O O Si O O Hf O O O O O O O Hf O O Hf O O Hf Hf Hf Hf O O O O O Hf O O O O O Hf O Hf Hf Hf O Hf O Hf Hf O O O Hf O Hf Hf O O O O Hf O O O O O O Hf O O Hf O O Hf O O Hf Hf O O O O O Sc O Ca O O O Ca Sc Sc Ca Sc O O O O Ca", "tags": "100011000101101101011011100110011111000111001110001001111000010000000100112112122211122211122211212112212121122112112112212212222112221121122211111111111111111111", "positions_angstrom": [[0.22, 6.12, 10.53], [8.499, 0.38, 6.664], [6.005, 5.307, 8.256], [9.253, 5.872, 7.199], [3.463, 1.626, 14.558], [8.577, 4.275, 12.26], [2.183, 1.842, 8.445], [8.112, 10.235, 8.107], [0.698, 2.908, 6.524], [5.957, 9.186, 9.737], [9.8, 2.844, 7.371], [8.089, 6.379, 10.76], [0.97, 1.724, 9.554], [5.594, 0.103, 7.637], [1.308, 2.696, 10.765], [8.882, 0.384, 11.589], [1.512, 9.627, 8.113], [5.114, 9.734, 11.082], [10.091, 1.973, 8.708], [9.51, 6.977, 10.051], [4.533, 3.966, 10.193], [7.318, 10.379, 5.652], [6.864, 1.033, 9.954], [4.533, 4.774, 11.613], [4.017, 0.328, 11.025], [7.854, 5.862, 6.366], [1.434, 7.113, 6.35], [1.638, 8.797, 14.904], [2.722, 8.253, 10.079], [1.994, 0.681, 6.084], [9.397, 4.352, 7.737], [0.952, 8.53, 13.456], [10.163, 9.982, 11.191], [7.542, 4.869, 11.21], [7.506, 7.494, 14.21], [6.063, 5.365, 11.85], [5.011, 2.874, 6.449], [5.503, 6.865, 6.149], [4.252, 7.87, 6.156], [4.607, 8.314, 11.806], [0.572, 9.852, 12.578], [0.682, 0.255, 10.225], [9.069, 6.907, 8.462], [4.816, 9.271, 5.441], [9.584, 8.56, 10.598], [3.523, 6.008, 11.366], [6.038, 4.572, 16.183], [2.5, 8.381, 8.505], [2.096, 2.129, 6.84], [8.59, 2.023, 6.641], [3.179, 7.566, 11.459], [5.71, 4.23, 5.868], [5.738, 3.947, 9.132], [9.027, 7.152, 14.747], [6.993, 2.118, 12.397], [7.326, 0.865, 11.522], [7.138, 3.889, 9.988], [1.685, 7.072, 7.969], [0.053, 6.23, 6.231], [9.991, 10.393, 6.358], [1.025, 9.971, 6.583], [3.969, 3.842, 12.777], [6.66, 10.376, 8.819], [6.28, 5.552, 6.655], [3.852, 8.416, 7.623], [5.303, 1.534, 5.567], [3.381, 3.003, 6.415], [5.571, 2.79, 7.993], [1.128, 8.597, 5.755], [4.601, 3.789, 16.075], [5.718, 0.02, 6.014], [2.946, 6.941, 5.664], [3.582, 2.876, 18.797], [8.053, 1.86, 16.74], [6.518, 8.934, 21.405], [9.398, 0.28, 17.211], [1.27, 3.336, 13.691], [6.516, 3.688, 21.406], [9.414, 5.612, 14.821], [8.268, 3.361, 23.217], [8.268, 8.613, 23.218], [4.766, 4.802, 21.7], [2.851, 5.78, 17.552], [1.998, 5.479, 15.039], [10.018, 0.952, 19.132], [10.017, 8.936, 21.401], [1.274, 0.919, 23.164], [8.266, 10.05, 21.691], [2.065, 3.883, 18.01], [2.864, 1.081, 19.131], [9.971, 5.779, 19.005], [10.02, 0.961, 21.21], [4.768, 0.919, 23.164], [3.014, 3.689, 21.407], [4.395, 7.177, 15.026], [8.582, 9.978, 19.562], [4.768, 10.049, 21.692], [3.403, 0.457, 17.275], [1.265, 3.359, 23.224], [10.041, 7.77, 13.608], [7.064, 3.772, 17.215], [6.517, 6.212, 21.215], [3.016, 7.465, 22.796], [8.506, 2.276, 18.814], [3.016, 2.212, 22.792], [2.689, 7.149, 15.838], [10.017, 2.215, 22.792], [8.077, 4.761, 19.592], [8.596, 8.819, 17.917], [1.263, 8.612, 23.218], [1.267, 4.8, 21.699], [6.39, 6.421, 19.017], [8.402, 7.108, 18.894], [3.02, 0.966, 21.204], [2.059, 7.709, 12.595], [2.578, 6.95, 19.108], [4.763, 3.359, 23.22], [3.026, 3.674, 14.642], [4.687, 9.304, 17.935], [10.02, 3.684, 21.405], [8.26, 0.922, 23.162], [1.236, -0.195, 19.57], [1.273, 6.172, 23.168], [1.266, 10.052, 21.691], [9.086, 7.961, 16.157], [3.022, 6.215, 21.212], [3.016, 8.94, 21.41], [10.017, 6.211, 21.214], [8.269, 6.171, 23.17], [4.695, 7.521, 19.196], [6.623, 3.07, 19.119], [6.515, 0.962, 21.206], [4.768, 8.609, 23.218], [6.518, 7.463, 22.796], [6.648, 8.513, 17.711], [10.563, 4.719, 17.43], [10.017, 7.468, 22.794], [1.392, 5.061, 19.633], [5.376, 4.725, 19.42], [6.515, 2.214, 22.79], [8.269, 4.801, 21.697], [4.767, 6.169, 23.174], [4.51, -0.168, 19.588], [6.18, 1.5, 17.794], [2.958, 8.317, 17.532], [6.436, 10.046, 12.056], [6.125, 7.824, 15.668], [6.646, 4.612, 14.708], [2.839, 1.755, 12.171], [0.643, 7.402, 18.752], [1.062, 2.2, 18.7], [1.814, 3.011, 16.224], [0.386, 4.396, 11.868], [7.722, 3.18, 13.921], [0.161, 4.212, 15.417], [6.885, 7.716, 12.128], [5.01, 1.238, 15.951], [9.196, 2.78, 15.36], [6.078, 6.062, 16.922], [6.818, 1.69, 15.19], [5.309, 9.699, 15.972], [1.744, 0.692, 15.739]]}, "run_times": ["melt and quench of 2 cells with the learned potential PET-MAD, 64 runs (162 atoms): 2,606 to 8,072 s each on 4 vCPUs (AMD EPYC, Intel Xeon).", "r²SCAN relaxation, 128 runs (162 atoms): 84 to 991 s each on 16 vCPUs (AMD EPYC, Intel Xeon).", "HSE06 single point, 4 runs (162 atoms): 425 to 813 s each on 16 vCPUs (AMD EPYC, Intel Xeon)."]}